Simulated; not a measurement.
{"material": "amorphous Al₀.₅B₀.₅O₀.₃₃N₀.₇₈ on GaN", "family": "amorphous insulators on GaN and silicon carbide", "design": {"channel": "GaN", "host": "Al", "guest": "B", "share": 0.5, "nitrogen": 0.7}, "what": "one cell of amorphous Al₀.₅B₀.₅O₀.₃₃N₀.₇₈", "formula": "Al33B33N52O21", "method": "Quenched from the melt with the learned potential PET-MAD, which also gave the vibrations, and relaxed with its cell in r²SCAN (our DFT code). The gap with vibrations is from one snapshot, so its difference from the gap at rest is noisy. A gap is at Γ. It passes over one filled level for every 20 anions, and up to as many empty ones that are spread over fewer than ten atoms. The optical permittivity is from r²SCAN in VASP.", "check_against_measurements": {"summary": "Barriers for holes were compared with 18 photoemission values from three groups, mostly of simple oxides on GaN. A change of insulator within one group's values was 0.63 eV off, against 1.03 eV for predicting no change, but among the metal oxides alone it was hardly better than predicting no change. Barriers for electrons failed the same check (1.6 eV off, no better than no change), and oxynitrides, the interface's own dipole and the other properties are unchecked.", "properties": {"barrier for holes": {"bar": "missed, with an error in a change of 0.63 eV, where 0.5 was allowed and predicting no change gives 1.03", "least_change_taken_as_resolved": "0.65 eV"}}, "failed": {"barrier for electrons": "an error in a change of 1.63 eV, against a bar of 0.50 and 1.60 for predicting no change"}}, "known_limit": "Against 12 measured cases on GaN and SiC, ten of this method's conduction edges were within about 0.8 eV, as often high as low. MgO's was about 3 eV too low, and that of an oxide of Al and Ti 1.5 eV too high. So a change in the barrier for electrons between insulators was no better than predicting none.", "caveats": ["By our own rule, a cell is partly crystallised if its cations' strongest Bragg peak is over half a perfect crystal's. Glassy ones have 0.15 to 0.4 of it, and some lie between.", "The hybrid's gaps of these glasses can miss those of real films by about 2 eV either way. Silica's is 9.9 eV against a measured 8.9 (Afanas'ev and Stesmans, 2000), and MgO's barriers on GaN are 2.3 eV for holes and 0.1 for electrons, against a measured 1.2 and 2.8 (Supardan and colleagues, 2019)."], "quench_ps": 14.1, "partly_crystallised": false, "density_g_cm3": 2.546, "optical_permittivity_zz": 3.552, "gap_ev": {"r2scan": 3.362, "hse06": 4.237, "dielectric_dependent_pbe0": 5.246, "dielectric_dependent_pbe0_with_vibrations": 4.927}, "cations": {"Al": {"anions_around": 4.273, "median_bond_angstrom": 1.868}, "B": {"anions_around": 2.939, "median_bond_angstrom": 1.451}}, "largest_force_left_ev_angstrom": 0.019, "structure_from_learned_potential": {"lattice_angstrom": [[11.541, 0.0, 0.0], [0.0, 11.541, 0.0], [0.0, 0.0, 11.541]], "sites_fractional": [["N", 0.7294, 0.0502, 0.824], ["Al", 0.1835, 0.3369, 0.7669], ["Al", 0.7189, 0.0885, 0.1694], ["Al", 0.0969, 0.5853, 0.8604], ["N", 0.2822, 0.0555, 0.711], ["O", 0.0455, 0.3335, 0.6853], ["Al", 0.5651, 0.0975, 0.596], ["Al", 0.7312, 0.3304, 0.2847], ["N", 0.0168, 0.4191, 0.4036], ["B", 0.3527, 0.1271, 0.0509], ["N", 0.017, 0.074, 0.3868], ["N", 0.6835, 0.1891, 0.0488], ["B", 0.2245, 0.2303, 0.9783], ["Al", 0.4849, 0.8207, 0.9263], ["N", 0.1301, 0.6759, 0.3374], ["B", 0.2829, 0.4567, 0.4723], ["N", 0.4737, 0.1585, 0.1008], ["B", 0.1543, 0.1599, 0.1809], ["O", 0.3739, 0.7248, 0.9828], ["Al", 0.6832, 0.8495, 0.1296], ["O", 0.8476, 0.6036, 0.1163], ["N", 0.951, 0.941, 0.948], ["N", 0.3467, 0.9915, 0.057], ["Al", 0.1996, 0.9463, 0.0836], ["N", 0.0714, 0.661, 0.001], ["B", 0.6773, 0.7193, 0.8036], ["N", 0.8664, 0.6177, 0.3361], ["Al", 0.722, 0.424, 0.6333], ["B", 0.0107, 0.9674, 0.4499], ["Al", 0.5758, 0.7138, 0.314], ["B", 0.776, 0.2432, 0.5661], ["B", 0.6775, 0.1348, 0.3995], ["N", 0.4189, 0.1161, 0.5235], ["N", 0.7213, 0.6191, 0.8714], ["N", 0.0608, 0.8924, 0.7608], ["N", 0.1128, 0.2304, 0.2753], ["O", 0.0592, 0.4707, 0.1847], ["N", 0.6492, 0.1942, 0.2916], ["N", 0.4053, 0.0754, 0.301], ["B", 0.9947, 0.6356, 0.6128], ["Al", 0.7675, 0.8807, 0.6424], ["O", 0.112, 0.043, 0.1703], ["O", 0.5683, 0.7792, 0.0458], ["B", 0.3661, 0.4065, 0.3434], ["B", 0.8735, 0.9222, 0.0456], ["B", 0.8119, 0.0912, 0.7329], ["N", 0.6308, 0.9446, 0.5754], ["Al", 0.1156, 0.5173, 0.3181], ["Al", 0.4568, 0.643, 0.0875], ["N", 0.2882, 0.7328, 0.4673], ["O", 0.201, 0.4462, 0.5523], ["B", 0.3381, 0.7972, 0.5604], ["Al", 0.7204, 0.6664, 0.0312], ["N", 0.3197, 0.2835, 0.6939], ["O", 0.0207, 0.4601, 0.9454], ["N", 0.8811, 0.6095, 0.566], ["Al", 0.0801, 0.3507, 0.5337], ["Al", 0.8471, 0.6242, 0.7385], ["Al", 0.4875, 0.2102, 0.2541], ["N", 0.3846, 0.8739, 0.7975], ["Al", 0.9896, 0.5476, 0.0722], ["B", 0.7423, 0.4935, 0.87], ["Al", 0.8184, 0.908, 0.8597], ["O", 0.4387, 0.7001, 0.2323], ["Al", 0.9951, 0.3415, 0.2539], ["O", 0.1532, 0.2104, 0.4916], ["N", 0.1315, 0.8131, 0.1549], ["N", 0.0058, 0.6346, 0.7378], ["Al", 0.4144, 0.4031, 0.6369], ["N", 0.8027, 0.4579, 0.762], ["N", 0.8765, 0.988, 0.704], ["Al", 0.8975, 0.7359, 0.4423], ["O", 0.5105, 0.6109, 0.4133], ["N", 0.4208, 0.3531, 0.2528], ["Al", 0.8035, 0.2947, 0.0263], ["Al", 0.4577, 0.0084, 0.1641], ["O", 0.2066, 0.4821, 0.803], ["B", 0.3066, 0.9394, 0.7166], ["O", 0.259, 0.8582, 0.6302], ["Al", 0.2748, 0.7819, 0.8839], ["N", 0.7997, 0.8453, 0.4949], ["N", 0.8111, 0.3593, 0.5206], ["N", 0.6792, 0.1793, 0.516], ["B", 0.6256, 0.0974, 0.8071], ["N", 0.1419, 0.2859, 0.9112], ["N", 0.3973, 0.4005, 0.4714], ["N", 0.5548, 0.8527, 0.393], ["N", 0.8191, 0.2062, 0.6797], ["Al", 0.9, 0.3158, 0.7651], ["B", 0.1651, 0.7081, 0.4582], ["Al", 0.3654, 0.6443, 0.3576], ["O", 0.9878, 0.8766, 0.3703], ["N", 0.2383, 0.1897, 0.0937], ["O", 0.3351, 0.1864, 0.9309], ["O", 0.6574, 0.442, 0.3497], ["B", 0.8091, 0.644, 0.2311], ["Al", 0.2764, 0.1602, 0.5898], ["N", 0.7774, 0.778, 0.7559], ["N", 0.6036, 0.9627, 0.2008], ["B", 0.4097, 0.0866, 0.4132], ["B", 0.4751, 0.8131, 0.7236], ["B", 0.4406, 0.409, 0.1395], ["B", 0.5693, 0.2344, 0.0604], ["N", 0.4597, 0.812, 0.5951], ["O", 0.3762, 0.537, 0.6979], ["B", 0.6143, 0.9414, 0.3248], ["B", 0.5466, 0.8634, 0.5197], ["B", 0.0936, 0.1683, 0.3843], ["B", 0.0268, 0.3347, 0.9343], ["N", 0.7199, 0.4222, 0.9666], ["N", 0.7018, 0.0123, 0.3809], ["B", 0.1296, 0.749, 0.2495], ["N", 0.1522, 0.8598, 0.9534], ["B", 0.7211, 0.9338, 0.4754], ["N", 0.5316, 0.1365, 0.754], ["B", 0.6168, 0.4498, 0.0296], ["B", 0.0489, 0.9022, 0.8857], ["N", 0.7041, 0.7145, 0.2158], ["Al", 0.3766, 0.159, 0.7866], ["Al", 0.1273, 0.7639, 0.6917], ["B", 0.9931, 0.951, 0.6765], ["N", 0.5626, 0.7663, 0.7971], ["N", 0.7811, 0.8396, 0.0082], ["B", 0.1091, 0.7679, 0.036], ["N", 0.5388, 0.361, 0.0701], ["N", 0.8541, 0.988, 0.1543], ["Al", 0.8778, 0.4947, 0.4463], ["O", 0.5729, 0.4351, 0.6029], ["Al", 0.5497, 0.468, 0.4483], ["N", 0.9215, 0.2756, 0.9187], ["Al", 0.9793, 0.9936, 0.2509], ["N", 0.2763, 0.5002, 0.3516], ["N", 0.8536, 0.321, 0.1877], ["N", 0.2269, 0.6769, 0.783], ["O", 0.3868, 0.5082, 0.1112], ["O", 0.034, 0.9519, 0.5636], ["N", 0.0806, 0.7042, 0.5474], ["O", 0.5947, 0.5663, 0.056], ["B", 0.2793, 0.5668, 0.7557]]}, "structure_after_r2scan": {"lattice_angstrom": [[11.032, 0.149, 0.103], [0.149, 11.673, -0.06], [0.103, -0.06, 11.712]], "sites_fractional": [["N", 0.7196, 0.0391, 0.8433], ["Al", 0.1878, 0.3414, 0.759], ["Al", 0.7231, 0.0902, 0.1713], ["Al", 0.0938, 0.584, 0.8485], ["N", 0.2639, 0.0628, 0.701], ["O", 0.0435, 0.3288, 0.694], ["Al", 0.5673, 0.0951, 0.594], ["Al", 0.7431, 0.3263, 0.2838], ["N", 0.007, 0.4247, 0.388], ["B", 0.3592, 0.1194, 0.0401], ["N", 0.0088, 0.0832, 0.3863], ["N", 0.6864, 0.1941, 0.0582], ["B", 0.2271, 0.2224, 0.9705], ["Al", 0.463, 0.8463, 0.9486], ["N", 0.1522, 0.6795, 0.3299], ["B", 0.2727, 0.4513, 0.4815], ["N", 0.4712, 0.1592, 0.1035], ["B", 0.1591, 0.1485, 0.1793], ["O", 0.3609, 0.7265, 0.981], ["Al", 0.6777, 0.8504, 0.1318], ["O", 0.8501, 0.6071, 0.1149], ["N", 0.9477, 0.9478, 0.9428], ["N", 0.3691, 0.9755, 0.0453], ["Al", 0.2088, 0.9388, 0.0756], ["N", 0.0701, 0.663, 0.9869], ["B", 0.6647, 0.7236, 0.8171], ["N", 0.8904, 0.6444, 0.3236], ["Al", 0.7679, 0.4447, 0.6184], ["B", 0.0121, 0.9814, 0.452], ["Al", 0.5664, 0.7207, 0.3129], ["B", 0.7893, 0.2273, 0.5867], ["B", 0.6881, 0.1335, 0.4069], ["N", 0.4184, 0.1139, 0.518], ["N", 0.7114, 0.6206, 0.8817], ["N", 0.0626, 0.8889, 0.7563], ["N", 0.1178, 0.2246, 0.2689], ["O", 0.0713, 0.475, 0.1753], ["N", 0.656, 0.1948, 0.3006], ["N", 0.3928, 0.0828, 0.2987], ["B", 0.9726, 0.6211, 0.6029], ["Al", 0.7652, 0.8706, 0.6467], ["O", 0.13, 0.0283, 0.1821], ["O", 0.5578, 0.7814, 0.0547], ["B", 0.3714, 0.4078, 0.3547], ["B", 0.8747, 0.9268, 0.0445], ["B", 0.8045, 0.0804, 0.75], ["N", 0.6311, 0.9425, 0.5786], ["Al", 0.1114, 0.5225, 0.3128], ["Al", 0.4414, 0.6483, 0.0906], ["N", 0.288, 0.7213, 0.4798], ["O", 0.1818, 0.4378, 0.5541], ["B", 0.3362, 0.7934, 0.5662], ["Al", 0.7105, 0.6658, 0.039], ["N", 0.3285, 0.2832, 0.6877], ["O", 0.0199, 0.463, 0.9379], ["N", 0.8627, 0.5712, 0.5627], ["Al", 0.032, 0.3514, 0.536], ["Al", 0.8384, 0.6201, 0.7607], ["Al", 0.4858, 0.2107, 0.2559], ["N", 0.3649, 0.885, 0.794], ["Al", 0.997, 0.549, 0.0648], ["B", 0.7359, 0.4924, 0.8748], ["Al", 0.8116, 0.9008, 0.8641], ["O", 0.4237, 0.7066, 0.2357], ["Al", 0.0069, 0.3456, 0.2439], ["O", 0.1438, 0.2163, 0.4861], ["N", 0.1392, 0.8037, 0.1439], ["N", 0.9988, 0.6329, 0.7237], ["Al", 0.4356, 0.3973, 0.6352], ["N", 0.8029, 0.4581, 0.7706], ["N", 0.8678, 0.9781, 0.7104], ["Al", 0.9253, 0.7614, 0.425], ["O", 0.514, 0.6045, 0.3992], ["N", 0.4308, 0.3585, 0.2608], ["Al", 0.8065, 0.2974, 0.0278], ["Al", 0.4572, 0.0122, 0.1694], ["O", 0.2121, 0.4841, 0.7977], ["B", 0.2848, 0.9459, 0.7099], ["O", 0.2481, 0.8628, 0.6211], ["Al", 0.2704, 0.7757, 0.8682], ["N", 0.8103, 0.8434, 0.5007], ["N", 0.8558, 0.3275, 0.5478], ["N", 0.6907, 0.1759, 0.5224], ["B", 0.6175, 0.0874, 0.8086], ["N", 0.1553, 0.2937, 0.9071], ["N", 0.404, 0.4024, 0.4778], ["N", 0.5528, 0.8554, 0.398], ["N", 0.8108, 0.192, 0.7039], ["Al", 0.8959, 0.3082, 0.7712], ["B", 0.1628, 0.7061, 0.4565], ["Al", 0.353, 0.6375, 0.3558], ["O", 0.0043, 0.8872, 0.3694], ["N", 0.2319, 0.169, 0.0791], ["O", 0.3443, 0.1736, 0.925], ["O", 0.7095, 0.4488, 0.3731], ["B", 0.8173, 0.6579, 0.2258], ["Al", 0.2686, 0.1677, 0.5837], ["N", 0.7696, 0.7709, 0.7607], ["N", 0.6068, 0.9671, 0.2107], ["B", 0.4042, 0.0867, 0.41], ["B", 0.467, 0.8243, 0.7328], ["B", 0.4326, 0.414, 0.1471], ["B", 0.5666, 0.2383, 0.0637], ["N", 0.4609, 0.8093, 0.6032], ["O", 0.3907, 0.5311, 0.6929], ["B", 0.6171, 0.9433, 0.3325], ["B", 0.545, 0.8629, 0.5251], ["B", 0.0911, 0.1737, 0.3818], ["B", 0.0326, 0.338, 0.9306], ["N", 0.7157, 0.4229, 0.9703], ["N", 0.7072, 0.0101, 0.3892], ["B", 0.1436, 0.7467, 0.2397], ["N", 0.1517, 0.8598, 0.9486], ["B", 0.7276, 0.933, 0.4825], ["N", 0.5286, 0.1286, 0.7462], ["B", 0.6075, 0.4512, 0.0325], ["B", 0.0477, 0.9041, 0.8803], ["N", 0.7014, 0.718, 0.2158], ["Al", 0.3693, 0.1549, 0.7769], ["Al", 0.1148, 0.7568, 0.6791], ["B", 0.9912, 0.9517, 0.6762], ["N", 0.5496, 0.7823, 0.8161], ["N", 0.7818, 0.8407, 0.0131], ["B", 0.1105, 0.7665, 0.0257], ["N", 0.5266, 0.3636, 0.0683], ["N", 0.862, 0.9915, 0.1542], ["Al", 0.8662, 0.5144, 0.4109], ["O", 0.6023, 0.4391, 0.5948], ["Al", 0.5661, 0.4731, 0.4518], ["N", 0.9281, 0.2747, 0.9218], ["Al", 0.9858, 0.9972, 0.2533], ["N", 0.271, 0.4927, 0.3614], ["N", 0.8612, 0.326, 0.1799], ["N", 0.2282, 0.6749, 0.7634], ["O", 0.3724, 0.5139, 0.1268], ["O", 0.0321, 0.9647, 0.5638], ["N", 0.0542, 0.704, 0.53], ["O", 0.5845, 0.5668, 0.0646], ["B", 0.2865, 0.5643, 0.7451]]}, "run_times": ["r²SCAN and HSE06 on the channel's crystal in our DFT code (4 atoms): 11 s on 16 vCPUs (Intel Xeon).", "melt, quench and vibrations of the glass with PET-MAD, 6 runs (139 atoms): 1,760 to 4,435 s each on 4 vCPUs (AMD EPYC, Intel Xeon).", "r²SCAN relaxation of the glass in our DFT code, 6 runs (139 atoms): 171 to 433 s each on 16 vCPUs (AMD EPYC, Intel Xeon).", "levels of the glass in our DFT code, once with HSE06 and twice with dielectric-dependent PBE0, 6 runs (139 atoms): 123 to 656 s each on 16 vCPUs (AMD EPYC, Intel Xeon).", "melt and quench of the insulator on the channel with PET-MAD, 10 runs (331 atoms): 2,403 to 5,247 s each on 16 vCPUs (AMD EPYC).", "r²SCAN relaxation of the stack in our DFT code, 10 runs (421 atoms): 452 to 1,083 s each on 16 vCPUs (AMD EPYC, Intel Xeon)."]}